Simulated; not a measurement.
{"formula": "Sc2Pt", "space_group": "Pnma", "property": "surface energy and work function", "of": {"face": "(0 0 1)", "termination": "Sc, with Pt at 0.62 Å beneath it as cut"}, "method": {"name": "r²SCAN on a slab", "program": "dft", "known_error": "In our r²SCAN tests, work functions were 0.2 eV too low on average and up to 0.7 (37 faces of 16 crystals), and five elements' mean surface energies within 21% of measurement; compounds' are untested."}, "notes": ["The surface stress is rough: in our test on one face of a metal, it went from 0.8 to 1.9 N/m with the mesh and the thickness.", "The cut breaks 26.9 Sc–Sc (3.22 to 3.54 Å) and 20.2 Sc–Pt (2.75 to 3.36 Å) bonds per nm², for the two new faces together.", "The slab is bare and stoichiometric. A learned potential (PET-OMat) chose its cut and starting positions, from which r²SCAN relaxed it. A reconstruction may have been missed, and no other thickness was tried.", "The values leave out spin–orbit coupling."], "caution": "The crystal's structure or ground state is in some doubt; see the notes after the results.", "values": {"surface_energy_J_per_m2": 1.36, "work_function_eV": 3.07, "tensile_surface_stress_averaged_over_directions_N_per_m": 0.7, "outer_atoms_move_out_from_slab_middle_A": {"Sc": -0.07}}, "structure": {"cell": {"a": 6.608, "b": 4.494, "c": 8.22}, "sites": [["Sc", "4c", 0.0123, 0.25, 0.1725], ["Sc", "4c", 0.1475, 0.25, 0.5776], ["Pt", "4c", 0.2413, 0.25, 0.9032]], "relaxed_in": "r²SCAN", "starting_structure": "a measured one from the Crystallography Open Database", "slab": {"atoms": 24, "thickness_A": 16.4, "surface_cell": {"a": 4.49, "b": 6.61, "gamma": 90.0}}}, "ground_state": {"method": "r²SCAN", "program": "dft", "energy_above_hull_meV_per_atom": 0, "magnetic_order": "none"}, "notes_on_the_results": {"notes": ["The remaining notes are on the crystal's structure and ground state.", "Learned potentials relaxed some other structures of this formula and put them higher, and DFT didn't calculate them, so one may still be lower."]}, "run_times": {"this_property": ["The learned potential PET-OMat, first guess at the structure, which DFT may not use (12 atoms): 10 s on 4 vCPUs (Intel Xeon).", "The learned potential PET-OMat, screening and relaxations of candidate slabs, 3 runs (at most 112 atoms): from 48 s (1 face) to 4.3 min (13 faces) on 16 vCPUs (AMD EPYC), summing to 6.3 min.", "r²SCAN relaxation in a fixed cell (24 atoms, 54 k-points, cell with vacuum, 5 steps): 5.7 min on 4 vCPUs (Intel Xeon Platinum 8375C).", "r²SCAN relaxation in a fixed cell (36 atoms, 36 k-points, cell with vacuum, 5 steps): 4 s on one H100 GPU.", "r²SCAN single point, 4 runs: from 52 s (12 atoms, 936 k-points) to 4.1 min (24 atoms, 117 k-points, cell with vacuum) on 4 vCPUs, summing to 9.7 min.", "r²SCAN relaxation in a fixed cell (24 atoms, 45 k-points, cell with vacuum, 5 steps): 33 s on 16 vCPUs (AMD EPYC).", "r²SCAN single point, 2 runs: 22 s (12 atoms, 910 k-points) and 31 s (24 atoms, 91 k-points, cell with vacuum) on 16 vCPUs (AMD EPYC).", "Together these used 3.1 vCPU-hours and 4 s of an H100.", "These runs were for 3 cuts of its faces together."]}}